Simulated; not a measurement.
{"layers_of": "NH", "formula": "HN", "series": "Only the coverage changes.", "face": "Cu(111)", "about": "Part of a network of reactions for the thermal atomic layer deposition of Cu on itself. The slab was cut from the crystal at rev-vdW-DF2's lattice (a = 3.608 Å), and is 6.2 Å thick, with its lowest 50% of atoms held. In rev-vdW-DF2's tests of this slab with Cl, CO and an adatom, a finer k-mesh than the energies' moved an energy of adsorption by up to 0.02 eV (1.4%), a wider cell (where the site was the same) by 0.03 eV (2.2%), and more held layers by 0.04 eV (3.0%), where the percentages are of those energies' mean size.", "method": "Plane-wave PAW DFT in our DFT code. rev-vdW-DF2 made the structures and vibrations, from starts that learned potentials proposed, and r²SCAN+rVV10, optB88-vdW and RPBE are single points on those structures. optB88-vdW is close kin to rev-vdW-DF2, so their agreement shows little. RPBE has no dispersion, so it binds large fragments too weakly, to the slab and to each other. A star marks what is adsorbed. Energies are electronic, with no zero-point energy unless they say so. PET-MAD ran with D3 dispersion. The slab is Cu64, with its lowest 32 atoms held, in a cell of 0.90 nm² by 22.5 Å, with a dipole correction. Its k-mesh is 2×2 shifted for structures and 4×4 shifted for energies, which are extrapolated from a Gaussian smearing of 0.2 eV. Each energy had a search for lower electronic states. rev-vdW-DF2's also tested for a magnet, and the other methods have spin only where it found one. Each layer is the lowest that was found with every copy whole and touching the slab, and with no atom of the slab over about 1.8 Å from its site. It has to repeat with the cell, so an order that doesn't fit is missed. Copies may not come within bonding distance, of about 1.25 single bonds, except by metal, Si or B atoms, or as bare P. Nothing here tests a layer against breaking up, or against a compound of the film.", "known_errors": ["Against 9 binding energies of H, O and small molecules on Ru, Rh and Ir, derived from measurements, the mean absolute error was 0.33 eV (29% of the mean size) in rev-vdW-DF2, 0.49 (43%) in r²SCAN+rVV10, 0.33 (29%) in optB88-vdW and 0.29 (25%) in RPBE. In rev-vdW-DF2, all of them were too strong. RPBE's error is mostly that of NH₃ and two alkanes, which it binds too weakly or not at all. In rev-vdW-DF2, 7 differences between them of over 0.2 eV (0.61 on average) were 25% off, and 100% had the right sign. So rev-vdW-DF2 missed our pass mark (0.2 eV and 25%, with differences under 50% off and 85% right in sign). Trends between faces are barely tested. No measured case had a halogen, a precursor or a large ligand, or was on Mo or a compound.", "Against the 7 densest layers seen in vacuum on Ru and Rh, the mean absolute error was 0.10 of a layer (17% of the mean size) in rev-vdW-DF2, 0.14 (23%) in r²SCAN+rVV10, 0.10 (17%) in optB88-vdW and 0.08 (14%) in RPBE. Ours end where one more molecule binds by under 30 kT, partly at assumed temperatures, and Cl's and Br's were 56% and 31% too dense in rev-vdW-DF2, though slow sticking may limit the measured ones. Against 2 measured falls of binding with coverage on Ru, the mean absolute error was 0.18 eV (41% of the mean size) in rev-vdW-DF2, 0.15 (34%) in r²SCAN+rVV10, 0.18 (40%) in optB88-vdW and 0.07 (16%) in RPBE. So rev-vdW-DF2 met our pass mark (20% in the layers, and 0.2 eV and 50% in the falls). No measured case was of a large ligand, or on Mo or a compound.", "For 42 random fragments and faces, a search twice as long from another seed differed by 0.010 eV a copy on average over 216 counts (4% of their mean change with coverage), and 0.24 at worst, where no atom of the slab had moved by over 0.8 Å. Where one had, it was 0.037 eV a copy on average over 69 counts (11% of their mean change with coverage), and 0.23 at worst.", "In 54 random cases with no spin in the narrower cells, VASP's r²SCAN+rVV10 gave the changes in a copy's mean energy with coverage within 0.011 eV of this program's on average (2.4% of their mean size), and 0.05 eV at worst."], "search": "At each count the learned potential PET-MAD began 64 to 112 relaxations, of ordered and random arrangements and of changes to the lowest. Another learned potential also ranked the lowest, with short anneals. DFT relaxed up to 7 of each count, and a lower one may exist.", "reaction": "NH3(g) → NH* + H2(g)", "how_to_read": "A further copy's energy is the mean for those added since the row before. Structures have z from the clean slab's highest atom. Distances between copies leave out H. Only the last listed copy vibrates, with everything else still, and it needn't be a typical one.", "clean_face_in_rev-vdW-DF2": {"sides_Å": [[10.2, 0.0], [-5.1, 8.84]], "repeats_of_its_smallest_cell": 16, "work_function_eV": 5.02, "highest_atoms_Å": "Cu -0.03 1.49 -2.06; Cu -1.30 3.70 -2.06; Cu -2.58 5.91 -2.06; Cu -3.85 8.12 -2.06; Cu 2.52 1.49 -2.06; Cu 1.25 3.70 -2.06; Cu -0.03 5.91 -2.06; Cu -1.30 8.12 -2.06; Cu 5.08 1.49 -2.06; Cu 3.80 3.70 -2.06; Cu 2.52 5.91 -2.06; Cu 1.25 8.12 -2.06; Cu 7.63 1.49 -2.06; Cu 6.35 3.70 -2.06; Cu 5.07 5.91 -2.06; Cu 3.80 8.12 -2.06; Cu 1.24 0.75 0.00; Cu -0.03 2.96 0.00; Cu -1.31 5.17 0.00; Cu -2.58 7.38 0.00; Cu 3.80 0.75 0.00; Cu 2.52 2.96 0.00; Cu 1.24 5.17 0.00; Cu -0.03 7.38 0.00; Cu 6.35 0.75 0.00; Cu 5.07 2.96 0.00; Cu 3.80 5.17 0.00; Cu 2.52 7.38 0.00; Cu 8.90 0.75 0.00; Cu 7.62 2.96 0.00; Cu 6.35 5.17 0.00; Cu 5.07 7.38 0.00"}, "layers": [{"copies": 1, "per_nm²": 1.1, "each_further_copy_eV": {"rev-vdW-DF2": 0.68, "r²SCAN+rVV10": 0.55, "optB88-vdW": 0.66, "RPBE": 1.18, "range": "0.63 eV, 82% of their mean size (0.13 eV without RPBE)", "signs": "agree"}, "in_rev-vdW-DF2": {"copies_by_their_bonds": {"N to 3 Cu": 1}, "bonds_to_the_slab_Å": {"N–Cu": "1.90"}, "mean_bader_charge_e": -0.73, "work_function_eV": 4.79, "largest_move_of_a_slab_atom_Å": 0.14, "the_last_copy's_wavenumbers_cm-1": "389 398 489 635 661 3393", "structure_Å": "N -0.02 4.43 1.17; H -0.02 4.43 2.20"}}, {"copies": 4, "per_nm²": 4.4, "each_further_copy_eV": {"rev-vdW-DF2": 0.68, "r²SCAN+rVV10": 0.54, "optB88-vdW": 0.66, "RPBE": 1.18, "range": "0.64 eV, 84% of their mean size (0.14 eV without RPBE)", "signs": "agree"}, "mean_of_all_copies_eV": {"rev-vdW-DF2": 0.68, "r²SCAN+rVV10": 0.54, "optB88-vdW": 0.66, "RPBE": 1.18}, "in_rev-vdW-DF2": {"copies_by_their_bonds": {"N to 3 Cu": 4}, "bonds_to_the_slab_Å": {"N–Cu": "1.89"}, "to_the_nearest_other_copy_Å": "5.10", "mean_bader_charge_e": -0.74, "work_function_eV": 4.11, "largest_move_of_a_slab_atom_Å": 0.11, "the_last_copy's_wavenumbers_cm-1": "401 404 508 598 627 3404", "structure_Å": "N 2.52 4.43 1.19; H 2.50 4.45 2.21; N 5.08 0.02 1.19; H 5.05 0.03 2.21; N 5.08 8.85 1.19; H 5.05 8.87 2.21; N -2.58 4.43 1.19; H -2.60 4.45 2.21"}}, {"copies": 6, "per_nm²": 6.7, "mean_of_all_copies_eV": {"rev-vdW-DF2": 0.87, "r²SCAN+rVV10": 0.8, "optB88-vdW": 0.8, "RPBE": 1.33}, "in_rev-vdW-DF2": {"copies_by_their_bonds": {"N to 3 Cu": 4, "N to 4 Cu": 2}, "bonds_to_the_slab_Å": {"N–Cu": "1.83 to 2.33"}, "to_the_nearest_other_copy_Å": "3.12 to 3.66", "mean_bader_charge_e": -0.78, "work_function_eV": 4.12, "largest_move_of_a_slab_atom_Å": 1.41, "the_last_copy_is_bonded": "N to 4 Cu", "the_last_copy's_wavenumbers_cm-1": "377 447 580 784 858 3332", "structure_Å": "N 0.00 4.41 1.09; H 0.03 4.40 2.12; N -0.41 8.67 1.22; H -0.10 9.02 2.13; N 3.52 3.81 1.34; H 3.09 4.14 2.21; N 3.88 8.17 1.25; H 3.51 8.42 2.18; N 6.75 2.16 1.40; H 7.37 2.10 2.21; N 7.03 6.22 1.33; H 7.04 5.71 2.23"}}, {"copies": 8, "per_nm²": 8.9, "mean_of_all_copies_eV": {"rev-vdW-DF2": 1.07, "r²SCAN+rVV10": 1.02, "optB88-vdW": 0.99, "RPBE": 1.54}, "in_rev-vdW-DF2": {"copies_by_their_bonds": {"N to 4 Cu": 6, "N to 3 Cu": 2}, "bonds_to_the_slab_Å": {"N–Cu": "1.81 to 2.29"}, "to_the_nearest_other_copy_Å": "2.83 to 3.28", "mean_bader_charge_e": -0.79, "work_function_eV": 3.92, "largest_move_of_a_slab_atom_Å": 1.64, "the_last_copy_is_bonded": "N to 4 Cu", "the_last_copy's_wavenumbers_cm-1": "362 458 570 794 905 3303", "structure_Å": "N 0.03 5.04 1.20; H 0.06 4.65 2.15; N 0.03 8.70 1.16; H -0.06 9.19 2.06; N 3.03 4.14 1.10; H 2.71 4.32 2.06; N 3.58 7.27 1.44; H 3.04 6.89 2.23; N 6.28 2.45 1.16; H 6.68 2.29 2.10; N -3.06 6.12 1.38; H -2.84 5.59 2.23; N 9.18 2.09 1.33; H 8.95 2.60 2.19; N 2.53 0.98 1.39; H 3.06 1.36 2.19"}}, {"copies": 9, "per_nm²": 10.0, "mean_of_all_copies_eV": {"rev-vdW-DF2": 1.21, "r²SCAN+rVV10": 1.14, "optB88-vdW": 1.15, "RPBE": 1.69}, "in_rev-vdW-DF2": {"copies_by_their_bonds": {"N to 4 Cu": 5, "N to 3 Cu": 4}, "bonds_to_the_slab_Å": {"N–Cu": "1.86 to 2.15"}, "to_the_nearest_other_copy_Å": "2.56 to 2.95", "mean_bader_charge_e": -0.75, "work_function_eV": 3.72, "largest_move_of_a_slab_atom_Å": 1.69, "the_last_copy_is_bonded": "N to 3 Cu", "the_last_copy's_wavenumbers_cm-1": "374 415 480 669 743 3305", "structure_Å": "N 2.16 1.59 1.30; H 2.47 1.17 2.18; N 4.11 6.90 1.42; H 4.05 7.50 2.25; N -1.37 7.94 1.14; H -1.26 7.86 2.16; N 6.45 2.13 1.32; H 5.94 1.94 2.20; N -0.53 4.18 1.43; H -0.45 4.83 2.23; N -2.97 4.94 1.46; H -2.48 5.47 2.21; N 1.32 6.45 1.20; H 1.04 6.70 2.16; N 4.17 3.96 1.35; H 4.20 3.45 2.24; N -1.01 1.66 1.63; H -1.14 1.05 2.45"}}, {"copies": 10, "per_nm²": 11.1, "mean_of_all_copies_eV": {"rev-vdW-DF2": 1.34, "r²SCAN+rVV10": 1.3, "optB88-vdW": 1.27, "RPBE": 1.84}, "in_rev-vdW-DF2": {"copies_by_their_bonds": {"N to 3 Cu": 10}, "bonds_to_the_slab_Å": {"N–Cu": "1.78 to 1.97"}, "to_the_nearest_other_copy_Å": "2.61 to 2.86", "mean_bader_charge_e": -0.7, "work_function_eV": 3.92, "largest_move_of_a_slab_atom_Å": 1.65, "the_last_copy's_wavenumbers_cm-1": "437 447 541 750 807 3329", "structure_Å": "N 2.63 4.34 1.25; H 2.20 4.09 2.16; N 2.55 0.25 1.34; H 2.55 0.82 2.19; N -0.31 10.49 1.39; H -0.85 10.87 2.19; N 7.75 1.82 1.37; H 8.23 2.18 2.20; N 3.83 7.24 1.41; H 3.71 7.84 2.23; N -2.47 5.52 1.39; H -2.43 4.93 2.22; N 0.02 4.73 1.45; H -0.08 5.40 2.22; N 1.00 7.68 1.43; H 1.11 7.04 2.23; N 0.11 1.16 1.51; H 0.19 0.48 2.27; N 5.46 4.18 1.35; H 5.96 3.81 2.17"}}, {"copies": 11, "per_nm²": 12.2, "mean_of_all_copies_eV": {"rev-vdW-DF2": 1.7, "r²SCAN+rVV10": 1.62, "optB88-vdW": 1.69, "RPBE": 2.25}, "in_rev-vdW-DF2": {"copies_by_their_bonds": {"N to 3 Cu": 11}, "bonds_to_the_slab_Å": {"N–Cu": "1.86 to 1.95"}, "to_the_nearest_other_copy_Å": "2.45 to 2.67", "mean_bader_charge_e": -0.63, "work_function_eV": 3.17, "largest_move_of_a_slab_atom_Å": 0.22, "the_last_copy's_wavenumbers_cm-1": "394 426 459 582 678 3335", "structure_Å": "N -2.55 6.04 1.24; H -2.63 6.06 2.27; N -1.28 3.69 1.28; H -1.24 3.68 2.31; N 7.53 1.42 1.26; H 7.56 1.32 2.28; N -2.70 8.83 1.23; H -2.78 8.69 2.24; N 5.26 4.38 1.22; H 5.31 4.35 2.25; N 3.88 2.34 1.23; H 3.80 2.48 2.25; N -0.05 0.17 1.23; H -0.06 0.27 2.25; N 1.16 6.52 1.23; H 1.08 6.49 2.25; N 1.37 3.61 1.26; H 1.45 3.67 2.28; N 3.82 6.63 1.27; H 3.79 6.66 2.30; N 0.08 8.72 1.24; H 0.22 8.74 2.25"}}, {"copies": 14, "per_nm²": 15.5, "each_further_copy_eV": {"rev-vdW-DF2": 4.19, "r²SCAN+rVV10": 4.35, "optB88-vdW": 4.2, "RPBE": 4.93, "range": "0.74 eV, 17% of their mean size (0.16 eV without RPBE)", "signs": "agree"}, "mean_of_all_copies_eV": {"rev-vdW-DF2": 2.23, "r²SCAN+rVV10": 2.21, "optB88-vdW": 2.23, "RPBE": 2.83}, "in_rev-vdW-DF2": {"copies_by_their_bonds": {"N to 3 Cu": 14}, "bonds_to_the_slab_Å": {"N–Cu": "1.87 to 1.96"}, "to_the_nearest_other_copy_Å": "2.31 to 2.55", "mean_bader_charge_e": -0.56, "work_function_eV": 2.83, "largest_move_of_a_slab_atom_Å": 0.2, "the_last_copy's_wavenumbers_cm-1": "335 399 423 513 577 3305", "structure_Å": "N 5.03 4.24 1.31; H 5.03 4.24 2.34; N -0.05 0.20 1.24; H -0.06 0.27 2.27; N 7.72 0.18 1.24; H 7.73 0.23 2.27; N 7.67 4.21 1.31; H 7.68 4.21 2.34; N 5.05 0.20 1.24; H 5.04 0.27 2.27; N -1.28 6.60 1.33; H -1.30 6.58 2.36; N 6.40 2.29 1.22; H 6.40 2.23 2.24; N -0.07 4.24 1.31; H -0.07 4.24 2.34; N 2.62 0.18 1.24; H 2.62 0.23 2.27; N 1.30 2.29 1.21; H 1.30 2.24 2.24; N 3.82 6.60 1.33; H 3.80 6.58 2.36; N 2.57 4.22 1.31; H 2.59 4.21 2.34; N 6.38 6.65 1.39; H 6.37 6.78 2.41; N 1.27 6.65 1.39; H 1.26 6.78 2.41"}}], "denser_layers": "The search stopped once further copies bound over 3.5 eV more weakly than a lone one on PET-MAD. ", "unevenness": "In rev-vdW-DF2 these counts lie above patches of a thinner and a denser layer: 11 (0.82 eV a cell). Either the copies gather into islands, or the denser layer rebuilds the face, or the cell or the search missed a lower arrangement.", "lower_structures": ["In rev-vdW-DF2, with 9 in the cell, a start in which one of the slab's atoms left its site ended 0.37 eV a cell lower, so that layer is at best metastable.", "In rev-vdW-DF2, with 10 in the cell, a start in which one of the slab's atoms left its site ended 0.45 eV a cell lower, so that layer is at best metastable.", "In rev-vdW-DF2, with 11 in the cell, a start in which two copies came within bonding distance ended 3.66 eV a cell lower, so that layer is at best metastable.", "In rev-vdW-DF2, with 14 in the cell, a start in which two copies came within bonding distance ended 9.87 eV a cell lower, so that layer is at best metastable."], "whether_the_methods_agree_on_further_copies": {"margin_eV": 0.05, "on_each_member's_sign": {"agree": 3, "disagree": 0}, "on_each_pair's_order": {"agree": 2, "disagree": 0, "too_close_to_tell": 1}}, "doubts": ["Some of these results are doubtful; see the notes after them."], "notes_on_the_results": {"doubts": ["The layer of 12 has no energy. In DFT one of the slab's atoms left its site.", "With 6, 8, 9, 10 in the cell, atoms of the slab move by up to 1.7 Å, which the listed structures don't show. So those energies include a lifting of atoms or a rebuilding of the face, which wasn't searched for itself. They can lie several eV a cell above the lowest, so no further copy's energy is listed between such a row and the next."]}, "run_times": ["a search for a fragment's layers with the learned potential PET-MAD (92 atoms): 2,929 s on 16 vCPUs (AMD EPYC).", "anneals by molecular dynamics, and relaxations with a learned potential, and not DFT, 9 runs (66 to 92 atoms): 93 to 152 s each on one shared H100.", "relaxations with a learned potential, and not DFT, 9 runs (66 to 92 atoms): 1 to 5 s each on one shared H100.", "rev-vdW-DF2 relaxation of a slab in our DFT code, 40 runs (64 to 92 atoms): 33 to 1,371 s each on 16 vCPUs (AMD EPYC, Intel Xeon).", "rev-vdW-DF2 single point on a slab in our DFT code, with a search for lower electronic states, 10 runs (64 to 92 atoms): 61 to 556 s each on 16 vCPUs (AMD EPYC, Intel Xeon).", "r²SCAN+rVV10 single point on a slab in our DFT code, with a search for lower electronic states, 9 runs (64 to 92 atoms): 149 to 881 s each on 16 vCPUs (AMD EPYC, Intel Xeon).", "optB88-vdW single point on a slab in our DFT code, with a search for lower electronic states, 9 runs (64 to 92 atoms): 51 to 172 s each on 16 vCPUs (AMD EPYC, Intel Xeon).", "RPBE single point on a slab in our DFT code, with a search for lower electronic states, 9 runs (64 to 92 atoms): 35 to 107 s each on 16 vCPUs (AMD EPYC, Intel Xeon).", "rev-vdW-DF2 force constants of an adsorbate by finite differences in our DFT code, 8 runs (66 to 92 atoms): 122 to 481 s each on 16 vCPUs (AMD EPYC, Intel Xeon)."]}